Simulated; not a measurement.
{"material": "amorphous Hf₀.₈Sr₀.₂O₁.₈ on 4H-SiC", "family": "amorphous insulators on GaN and silicon carbide", "design": {"channel": "4H-SiC", "host": "Hf", "guest": "Sr", "share": 0.2, "nitrogen": 0}, "what": "one periodic stack of amorphous Hf₀.₈Sr₀.₂O₁.₈ and 4H-SiC(0001), with two interfaces", "formula": "Hf28Sr7C120H24O75Si120", "method": "Quenched from the melt with the learned potential PET-MAD, and partly relaxed in r²SCAN with the channel's inner planes held. The barriers use this stack's line-up, HSE06 edges for the channel, and dielectric-dependent PBE0 edges for the vibrating glass. The channel is two mirrored halves, whose backs are capped with hydrogen and face each other across a gap.", "check_against_measurements": {"summary": "Barriers for holes were compared with 18 photoemission values from three groups, mostly of simple oxides on GaN. A change of insulator within one group's values was 0.63 eV off, against 1.03 eV for predicting no change, but among the metal oxides alone it was hardly better than predicting no change. Barriers for electrons failed the same check (1.6 eV off, no better than no change), and oxynitrides, the interface's own dipole and the other properties are unchecked.", "properties": {"barrier for holes": {"bar": "missed, with an error in a change of 0.63 eV, where 0.5 was allowed and predicting no change gives 1.03", "least_change_taken_as_resolved": "0.65 eV"}}, "failed": {"barrier for electrons": "an error in a change of 1.63 eV, against a bar of 0.50 and 1.60 for predicting no change"}}, "known_limit": "Against 12 measured cases on GaN and SiC, ten of this method's conduction edges were within about 0.8 eV, as often high as low. MgO's was about 3 eV too low, and that of an oxide of Al and Ti 1.5 eV too high. So a change in the barrier for electrons between insulators was no better than predicting none.", "caveats": ["By our own rule, a cell is partly crystallised if its cations' strongest Bragg peak is over half a perfect crystal's. Glassy ones have 0.15 to 0.4 of it, and some lie between.", "The hybrid's gaps of these glasses can miss those of real films by about 2 eV either way. Silica's is 9.9 eV against a measured 8.9 (Afanas'ev and Stesmans, 2000), and MgO's barriers on GaN are 2.3 eV for holes and 0.1 for electrons, against a measured 1.2 and 2.8 (Supardan and colleagues, 2019)."], "against_photoemission": "This very pair wasn't compared. In the check's HfO₂ on 4H-SiC, the insulator's conduction edge over the channel's valence edge is 0.23 eV above one group's measured value, and the barrier for holes is 0.57 eV above one group's measured value. This design may miss by another amount.", "quench_ps": 13.8, "partly_crystallised": false, "strongest_bragg_peak_of_the_cations": 0.447, "barriers_ev": {"electrons": 1.503, "holes": 1.698}, "r2scan_gap_at_one_k_point_ev": 1.799, "largest_force_left_ev_angstrom": 0.104, "structure_from_learned_potential": {"lattice_angstrom": [[9.228, 5.328, 0.0], [-9.228, 5.328, 0.0], [0.0, 0.0, 45.143]], "sites_fractional": [["Si", 0.9944, 0.5037, 0.6063], ["Si", 0.1639, 0.8337, 0.608], ["Si", 0.9937, 0.9992, 0.607], ["Si", 0.1646, 0.3363, 0.5992], ["Si", 0.331, 0.6749, 0.6063], ["Si", 0.3299, 0.1754, 0.6094], ["Si", 0.4995, 0.5083, 0.6095], ["Si", 0.6612, 0.838, 0.6087], ["Si", 0.5014, 0.008, 0.6085], ["Si", 0.664, 0.3367, 0.6061], ["Si", 0.8286, 0.6672, 0.607], ["Si", 0.8294, 0.166, 0.6085], ["C", 0.163, 0.668, 0.5927], ["C", 0.3312, 0.0051, 0.5951], ["C", 0.1615, 0.1671, 0.5929], ["C", 0.3319, 0.505, 0.5936], ["C", 0.4976, 0.8387, 0.5931], ["C", 0.4967, 0.3393, 0.5941], ["C", 0.6639, 0.6716, 0.5939], ["C", 0.8293, 0.0013, 0.5936], ["C", 0.6672, 0.1703, 0.5931], ["C", 0.8308, 0.5031, 0.5921], ["C", 0.9979, 0.8348, 0.5936], ["C", 0.9959, 0.3351, 0.594], ["Si", 0.1661, 0.6676, 0.5511], ["Si", 0.3334, 0.0011, 0.5524], ["Si", 0.1659, 0.1658, 0.5506], ["Si", 0.3342, 0.5014, 0.5507], ["Si", 0.4999, 0.8349, 0.5515], ["Si", 0.4995, 0.3345, 0.552], ["Si", 0.6663, 0.6675, 0.5519], ["Si", 0.8317, 0.9994, 0.5516], ["Si", 0.6664, 0.1665, 0.5515], ["Si", 0.8329, 0.501, 0.5509], ["Si", 0.9995, 0.8333, 0.5516], ["Si", 0.9983, 0.3331, 0.5507], ["C", 0.1667, 0.5, 0.5374], ["C", 0.3333, 0.8333, 0.5374], ["C", 0.1667, 1.0, 0.5374], ["C", 0.3333, 0.3333, 0.5374], ["C", 0.5, 0.6667, 0.5374], ["C", 0.5, 0.1667, 0.5374], ["C", 0.6667, 0.5, 0.5374], ["C", 0.8333, 0.8333, 0.5374], ["C", 0.6667, 1.0, 0.5374], ["C", 0.8333, 0.3333, 0.5374], ["C", 0.0, 0.6667, 0.5374], ["C", 0.0, 0.1667, 0.5374], ["Si", 0.1667, 0.5, 0.4955], ["Si", 0.3333, 0.8333, 0.4955], ["Si", 0.1667, 1.0, 0.4955], ["Si", 0.3333, 0.3333, 0.4955], ["Si", 0.5, 0.6667, 0.4955], ["Si", 0.5, 0.1667, 0.4955], ["Si", 0.6667, 0.5, 0.4955], ["Si", 0.8333, 0.8333, 0.4955], ["Si", 0.6667, 1.0, 0.4955], ["Si", 0.8333, 0.3333, 0.4955], ["Si", 0.0, 0.6667, 0.4955], ["Si", 0.0, 0.1667, 0.4955], ["C", 0.1667, 0.6667, 0.4815], ["C", 0.3333, 0.0, 0.4815], ["C", 0.1667, 0.1667, 0.4815], ["C", 0.3333, 0.5, 0.4815], ["C", 0.5, 0.8333, 0.4815], ["C", 0.5, 0.3333, 0.4815], ["C", 0.6667, 0.6667, 0.4815], ["C", 0.8333, 0.0, 0.4815], ["C", 0.6667, 0.1667, 0.4815], ["C", 0.8333, 0.5, 0.4815], ["C", 0.0, 0.8333, 0.4815], ["C", 0.0, 0.3333, 0.4815], ["Si", 0.1667, 0.6667, 0.4397], ["Si", 0.3333, 0.0, 0.4397], ["Si", 0.1667, 0.1667, 0.4397], ["Si", 0.3333, 0.5, 0.4397], ["Si", 0.5, 0.8333, 0.4397], ["Si", 0.5, 0.3333, 0.4397], ["Si", 0.6667, 0.6667, 0.4397], ["Si", 0.8333, 0.0, 0.4397], ["Si", 0.6667, 0.1667, 0.4397], ["Si", 0.8333, 0.5, 0.4397], ["Si", 0.0, 0.8333, 0.4397], ["Si", 0.0, 0.3333, 0.4397], ["C", 1.0, 0.5, 0.4259], ["C", 0.1667, 0.8333, 0.4259], ["C", 0.0, 0.0, 0.4259], ["C", 0.1667, 0.3333, 0.4259], ["C", 0.3333, 0.6667, 0.4259], ["C", 0.3333, 0.1667, 0.4259], ["C", 0.5, 0.5, 0.4259], ["C", 0.6667, 0.8333, 0.4259], ["C", 0.5, 1.0, 0.4259], ["C", 0.6667, 0.3333, 0.4259], ["C", 0.8333, 0.6667, 0.4259], ["C", 0.8333, 0.1667, 0.4259], ["Si", 1.0, 0.5, 0.3839], ["Si", 0.1667, 0.8333, 0.3839], ["Si", 0.0, 0.0, 0.3839], ["Si", 0.1667, 0.3333, 0.3839], ["Si", 0.3333, 0.6667, 0.3839], ["Si", 0.3333, 0.1667, 0.3839], ["Si", 0.5, 0.5, 0.3839], ["Si", 0.6667, 0.8333, 0.3839], ["Si", 0.5, 1.0, 0.3839], ["Si", 0.6667, 0.3333, 0.3839], ["Si", 0.8333, 0.6667, 0.3839], ["Si", 0.8333, 0.1667, 0.3839], ["C", 0.1667, 0.6667, 0.37], ["C", 0.3333, 0.0, 0.37], ["C", 0.1667, 0.1667, 0.37], ["C", 0.3333, 0.5, 0.37], ["C", 0.5, 0.8333, 0.37], ["C", 0.5, 0.3333, 0.37], ["C", 0.6667, 0.6667, 0.37], ["C", 0.8333, 0.0, 0.37], ["C", 0.6667, 0.1667, 0.37], ["C", 0.8333, 0.5, 0.37], ["C", 0.0, 0.8333, 0.37], ["C", 0.0, 0.3333, 0.37], ["H", 0.1667, 0.6667, 0.3463], ["H", 0.3333, 0.0, 0.3463], ["H", 0.1667, 0.1667, 0.3463], ["H", 0.3333, 0.5, 0.3463], ["H", 0.5, 0.8333, 0.3463], ["H", 0.5, 0.3333, 0.3463], ["H", 0.6667, 0.6667, 0.3463], ["H", 0.8333, 0.0, 0.3463], ["H", 0.6667, 0.1667, 0.3463], ["H", 0.8333, 0.5, 0.3463], ["H", 0.0, 0.8333, 0.3463], ["H", 0.0, 0.3333, 0.3463], ["Si", 0.0016, 0.5027, 0.9996], ["Si", 0.1676, 0.8323, 0.0002], ["Si", 0.0076, 0.9984, 0.9987], ["Si", 0.1675, 0.3336, 0.0007], ["Si", 0.3328, 0.6633, 0.0018], ["Si", 0.3379, 0.1722, 0.9999], ["Si", 0.4993, 0.4996, 0.001], ["Si", 0.671, 0.8335, 0.9999], ["Si", 0.5032, 0.0006, 0.9996], ["Si", 0.6761, 0.3345, 0.9971], ["Si", 0.8327, 0.6635, 0.0009], ["Si", 0.8373, 0.1663, 0.9989], ["C", 0.168, 0.6671, 0.0141], ["C", 0.3351, 0.0017, 0.0128], ["C", 0.169, 0.1667, 0.0139], ["C", 0.3339, 0.4984, 0.0151], ["C", 0.5029, 0.833, 0.0138], ["C", 0.5068, 0.3351, 0.0127], ["C", 0.6674, 0.6663, 0.0138], ["C", 0.839, 0.0, 0.0125], ["C", 0.67, 0.1665, 0.0129], ["C", 0.8354, 0.4997, 0.0141], ["C", 0.0008, 0.8311, 0.0139], ["C", 0.0009, 0.3348, 0.0134], ["Si", 0.1663, 0.6666, 0.0559], ["Si", 0.3336, 0.0005, 0.0554], ["Si", 0.1668, 0.1664, 0.0557], ["Si", 0.3333, 0.4995, 0.0564], ["Si", 0.5009, 0.8336, 0.0558], ["Si", 0.5017, 0.3335, 0.0553], ["Si", 0.6667, 0.6667, 0.0559], ["Si", 0.8345, 0.0002, 0.0552], ["Si", 0.6674, 0.167, 0.0551], ["Si", 0.8334, 0.4995, 0.0557], ["Si", 0.0001, 0.833, 0.0558], ["Si", 0.9997, 0.3336, 0.0555], ["C", 0.1667, 0.5, 0.0696], ["C", 0.3333, 0.8333, 0.0696], ["C", 0.1667, 1.0, 0.0696], ["C", 0.3333, 0.3333, 0.0696], ["C", 0.5, 0.6667, 0.0696], ["C", 0.5, 0.1667, 0.0696], ["C", 0.6667, 0.5, 0.0696], ["C", 0.8333, 0.8333, 0.0696], ["C", 0.6667, 1.0, 0.0696], ["C", 0.8333, 0.3333, 0.0696], ["C", 0.0, 0.6667, 0.0696], ["C", 0.0, 0.1667, 0.0696], ["Si", 0.1667, 0.5, 0.1115], ["Si", 0.3333, 0.8333, 0.1115], ["Si", 0.1667, 1.0, 0.1115], ["Si", 0.3333, 0.3333, 0.1115], ["Si", 0.5, 0.6667, 0.1115], ["Si", 0.5, 0.1667, 0.1115], ["Si", 0.6667, 0.5, 0.1115], ["Si", 0.8333, 0.8333, 0.1115], ["Si", 0.6667, 1.0, 0.1115], ["Si", 0.8333, 0.3333, 0.1115], ["Si", 0.0, 0.6667, 0.1115], ["Si", 0.0, 0.1667, 0.1115], ["C", 0.1667, 0.6667, 0.1255], ["C", 0.3333, 0.0, 0.1255], ["C", 0.1667, 0.1667, 0.1255], ["C", 0.3333, 0.5, 0.1255], ["C", 0.5, 0.8333, 0.1255], ["C", 0.5, 0.3333, 0.1255], ["C", 0.6667, 0.6667, 0.1255], ["C", 0.8333, 0.0, 0.1255], ["C", 0.6667, 0.1667, 0.1255], ["C", 0.8333, 0.5, 0.1255], ["C", 0.0, 0.8333, 0.1255], ["C", 0.0, 0.3333, 0.1255], ["Si", 0.1667, 0.6667, 0.1673], ["Si", 0.3333, 0.0, 0.1673], ["Si", 0.1667, 0.1667, 0.1673], ["Si", 0.3333, 0.5, 0.1673], ["Si", 0.5, 0.8333, 0.1673], ["Si", 0.5, 0.3333, 0.1673], ["Si", 0.6667, 0.6667, 0.1673], ["Si", 0.8333, 0.0, 0.1673], ["Si", 0.6667, 0.1667, 0.1673], ["Si", 0.8333, 0.5, 0.1673], ["Si", 0.0, 0.8333, 0.1673], ["Si", 0.0, 0.3333, 0.1673], ["C", 1.0, 0.5, 0.1811], ["C", 0.1667, 0.8333, 0.1811], ["C", 0.0, 0.0, 0.1811], ["C", 0.1667, 0.3333, 0.1811], ["C", 0.3333, 0.6667, 0.1811], ["C", 0.3333, 0.1667, 0.1811], ["C", 0.5, 0.5, 0.1811], ["C", 0.6667, 0.8333, 0.1811], ["C", 0.5, 1.0, 0.1811], ["C", 0.6667, 0.3333, 0.1811], ["C", 0.8333, 0.6667, 0.1811], ["C", 0.8333, 0.1667, 0.1811], ["Si", 1.0, 0.5, 0.2231], ["Si", 0.1667, 0.8333, 0.2231], ["Si", 0.0, 0.0, 0.2231], ["Si", 0.1667, 0.3333, 0.2231], ["Si", 0.3333, 0.6667, 0.2231], ["Si", 0.3333, 0.1667, 0.2231], ["Si", 0.5, 0.5, 0.2231], ["Si", 0.6667, 0.8333, 0.2231], ["Si", 0.5, 1.0, 0.2231], ["Si", 0.6667, 0.3333, 0.2231], ["Si", 0.8333, 0.6667, 0.2231], ["Si", 0.8333, 0.1667, 0.2231], ["C", 0.1667, 0.6667, 0.2371], ["C", 0.3333, 0.0, 0.2371], ["C", 0.1667, 0.1667, 0.2371], ["C", 0.3333, 0.5, 0.2371], ["C", 0.5, 0.8333, 0.2371], ["C", 0.5, 0.3333, 0.2371], ["C", 0.6667, 0.6667, 0.2371], ["C", 0.8333, 0.0, 0.2371], ["C", 0.6667, 0.1667, 0.2371], ["C", 0.8333, 0.5, 0.2371], ["C", 0.0, 0.8333, 0.2371], ["C", 0.0, 0.3333, 0.2371], ["H", 0.1667, 0.6667, 0.2608], ["H", 0.3333, 0.0, 0.2608], ["H", 0.1667, 0.1667, 0.2608], ["H", 0.3333, 0.5, 0.2608], ["H", 0.5, 0.8333, 0.2608], ["H", 0.5, 0.3333, 0.2608], ["H", 0.6667, 0.6667, 0.2608], ["H", 0.8333, 0.0, 0.2608], ["H", 0.6667, 0.1667, 0.2608], ["H", 0.8333, 0.5, 0.2608], ["H", 0.0, 0.8333, 0.2608], ["H", 0.0, 0.3333, 0.2608], ["O", 0.2028, 0.0691, 0.791], ["Hf", 0.7875, 0.5333, 0.7814], ["O", 0.3794, 0.0717, 0.9084], ["O", 0.7038, 0.3396, 0.9615], ["O", 0.2092, 0.3947, 0.7848], ["O", 0.6476, 0.8463, 0.6447], ["Hf", 0.5559, 0.4928, 0.8406], ["O", 0.3656, 0.7672, 0.8509], ["O", 0.3358, 0.4498, 0.8485], ["O", 0.9653, 0.2482, 0.9039], ["Hf", 0.211, 0.0142, 0.9348], ["O", 0.986, 0.5002, 0.6427], ["O", 0.8249, 0.6605, 0.6433], ["Hf", 0.1796, 0.8332, 0.8013], ["O", 0.1621, 0.8629, 0.845], ["O", 0.4483, 0.3163, 0.815], ["O", 0.963, 0.4745, 0.7006], ["O", 0.6957, 0.245, 0.6951], ["O", 0.5892, 0.69, 0.8548], ["Hf", 0.1601, 0.0528, 0.7449], ["Sr", 0.322, 0.0196, 0.6753], ["O", 0.0785, 0.9896, 0.7013], ["Sr", 0.9386, 0.5706, 0.8553], ["Hf", 0.5268, 0.3114, 0.7318], ["Hf", 0.2743, 0.472, 0.7363], ["O", 0.5615, 0.7104, 0.914], ["O", 0.72, 0.9715, 0.8043], ["Hf", 0.5542, 0.2434, 0.8893], ["O", 0.2717, 0.4647, 0.903], ["O", 0.1591, 0.8301, 0.9633], ["O", 0.3888, 0.0853, 0.7282], ["O", 0.6646, 0.4216, 0.8632], ["O", 0.1596, 0.8135, 0.6441], ["Sr", 0.8762, 0.8805, 0.8208], ["O", 0.6455, 0.4644, 0.7017], ["O", 0.697, 0.2125, 0.907], ["O", 0.5115, 0.872, 0.6954], ["O", 0.669, 0.8292, 0.9628], ["Hf", 0.4151, 0.6499, 0.8773], ["O", 0.0974, 0.1653, 0.8431], ["O", 0.1296, 0.8377, 0.9067], ["O", 0.4904, 0.5365, 0.6446], ["O", 0.3359, 0.1842, 0.9632], ["O", 0.0746, 0.3386, 0.7268], ["Hf", 0.152, 0.6362, 0.6714], ["Hf", 0.0272, 0.4259, 0.7977], ["O", 0.2537, 0.5355, 0.6881], ["Hf", 0.311, 0.3505, 0.9341], ["O", 0.4676, 0.5651, 0.7124], ["Hf", 0.664, 0.6576, 0.7316], ["Hf", 0.9161, 0.8368, 0.6747], ["O", 0.3029, 0.275, 0.736], ["O", 0.1644, 0.8582, 0.7535], ["O", 0.0269, 0.9918, 0.9625], ["O", 0.6715, 0.3467, 0.6414], ["Hf", 0.3199, 0.9071, 0.874], ["O", 0.4901, 0.499, 0.9643], ["Hf", 0.8638, 0.3263, 0.9329], ["Hf", 0.1152, 0.3178, 0.8719], ["O", 0.9978, 0.5126, 0.9631], ["Hf", 0.7921, 0.4645, 0.6745], ["O", 0.0409, 0.4025, 0.8436], ["Hf", 0.7761, 0.0049, 0.7626], ["Hf", 0.9879, 0.674, 0.9331], ["O", 0.5775, 0.481, 0.7595], ["Hf", 0.2442, 0.2552, 0.8103], ["Sr", 0.8811, 0.0132, 0.9262], ["O", 0.8367, 0.1632, 0.6447], ["O", 0.6932, 0.3257, 0.755], ["O", 0.8348, 0.6952, 0.9095], ["O", 0.9494, 0.5108, 0.9076], ["O", 0.3291, 0.6835, 0.6427], ["O", 0.3228, 0.6731, 0.7492], ["O", 0.6957, 0.6093, 0.8105], ["O", 0.883, 0.2317, 0.7728], ["O", 0.9581, 0.6838, 0.6888], ["Hf", 0.8612, 0.2973, 0.7307], ["O", 0.5189, 0.0265, 0.6443], ["O", 0.6118, 0.0342, 0.7477], ["Sr", 0.4514, 0.7285, 0.8012], ["O", 0.727, 0.774, 0.693], ["O", 0.8361, 0.1095, 0.7085], ["O", 0.3094, 0.1878, 0.6442], ["O", 0.3908, 0.9153, 0.7859], ["Sr", 0.0793, 0.2214, 0.6799], ["Hf", 0.6518, 0.6025, 0.9315], ["O", 0.1764, 0.1628, 0.9134], ["O", 0.9746, 0.5061, 0.7586], ["O", 0.2258, 0.7797, 0.7046], ["O", 0.8547, 0.6693, 0.7437], ["O", 0.8338, 0.4168, 0.8104], ["O", 0.962, 0.7224, 0.7993], ["O", 0.5143, 0.4059, 0.9126], ["O", 0.1614, 0.6376, 0.8045], ["O", 0.5006, 0.9874, 0.9633], ["O", 0.4834, 0.0921, 0.8566], ["Hf", 0.4019, 0.8945, 0.7402], ["O", 0.1755, 0.3395, 0.9648], ["Sr", 0.6161, 0.1485, 0.8036], ["Hf", 0.0364, 0.6734, 0.7308], ["Hf", 0.4847, 0.6785, 0.6744], ["O", 0.3786, 0.7973, 0.9054], ["O", 0.3302, 0.658, 0.9654], ["O", 0.8475, 0.1693, 0.9625], ["O", 0.9656, 0.0049, 0.7593], ["Hf", 0.6782, 0.0573, 0.6774], ["Hf", 0.4788, 0.8129, 0.9428], ["O", 0.6427, 0.7874, 0.758], ["O", 0.8235, 0.6561, 0.964], ["O", 0.987, 0.9936, 0.6432]]}, "structure_after_r2scan": {"lattice_angstrom": [[9.228, 5.328, 0.0], [-9.228, 5.328, 0.0], [0.0, 0.0, 45.143]], "sites_fractional": [["Si", 0.9944, 0.5004, 0.6061], ["Si", 0.163, 0.8307, 0.6086], ["Si", 0.9929, 0.995, 0.6074], ["Si", 0.1652, 0.3345, 0.5987], ["Si", 0.3316, 0.6724, 0.6064], ["Si", 0.3294, 0.1715, 0.6099], ["Si", 0.5003, 0.5046, 0.6089], ["Si", 0.6621, 0.8351, 0.6089], ["Si", 0.5028, 0.005, 0.6087], ["Si", 0.6641, 0.3333, 0.6063], ["Si", 0.8293, 0.6636, 0.6071], ["Si", 0.8308, 0.1637, 0.6082], ["C", 0.1632, 0.666, 0.593], ["C", 0.3316, 0.0022, 0.5955], ["C", 0.1613, 0.1648, 0.5933], ["C", 0.3327, 0.5031, 0.5934], ["C", 0.4983, 0.836, 0.5933], ["C", 0.4964, 0.3355, 0.5943], ["C", 0.665, 0.6692, 0.594], ["C", 0.8298, 0.9986, 0.5935], ["C", 0.6676, 0.168, 0.5931], ["C", 0.8303, 0.4996, 0.5921], ["C", 0.9981, 0.8321, 0.5936], ["C", 0.9966, 0.3331, 0.5935], ["Si", 0.1661, 0.6674, 0.5513], ["Si", 0.3335, 0.0006, 0.5527], ["Si", 0.1657, 0.1653, 0.5507], ["Si", 0.3342, 0.5011, 0.5506], ["Si", 0.5, 0.8345, 0.5517], ["Si", 0.4996, 0.3337, 0.5521], ["Si", 0.6667, 0.6672, 0.552], ["Si", 0.8316, 0.9987, 0.5518], ["Si", 0.6665, 0.166, 0.5516], ["Si", 0.8328, 0.5004, 0.551], ["Si", 0.9994, 0.8327, 0.5518], ["Si", 0.9985, 0.3328, 0.5505], ["C", 0.1667, 0.5, 0.5374], ["C", 0.3333, 0.8333, 0.5374], ["C", 0.1667, 1.0, 0.5374], ["C", 0.3333, 0.3333, 0.5374], ["C", 0.5, 0.6667, 0.5374], ["C", 0.5, 0.1667, 0.5374], ["C", 0.6667, 0.5, 0.5374], ["C", 0.8333, 0.8333, 0.5374], ["C", 0.6667, 1.0, 0.5374], ["C", 0.8333, 0.3333, 0.5374], ["C", 0.0, 0.6667, 0.5374], ["C", 0.0, 0.1667, 0.5374], ["Si", 0.1667, 0.5, 0.4955], ["Si", 0.3333, 0.8333, 0.4955], ["Si", 0.1667, 1.0, 0.4955], ["Si", 0.3333, 0.3333, 0.4955], ["Si", 0.5, 0.6667, 0.4955], ["Si", 0.5, 0.1667, 0.4955], ["Si", 0.6667, 0.5, 0.4955], ["Si", 0.8333, 0.8333, 0.4955], ["Si", 0.6667, 1.0, 0.4955], ["Si", 0.8333, 0.3333, 0.4955], ["Si", 0.0, 0.6667, 0.4955], ["Si", 0.0, 0.1667, 0.4955], ["C", 0.1667, 0.6667, 0.4815], ["C", 0.3333, 0.0, 0.4815], ["C", 0.1667, 0.1667, 0.4815], ["C", 0.3333, 0.5, 0.4815], ["C", 0.5, 0.8333, 0.4815], ["C", 0.5, 0.3333, 0.4815], ["C", 0.6667, 0.6667, 0.4815], ["C", 0.8333, 0.0, 0.4815], ["C", 0.6667, 0.1667, 0.4815], ["C", 0.8333, 0.5, 0.4815], ["C", 0.0, 0.8333, 0.4815], ["C", 0.0, 0.3333, 0.4815], ["Si", 0.1667, 0.6667, 0.4397], ["Si", 0.3333, 0.0, 0.4397], ["Si", 0.1667, 0.1667, 0.4397], ["Si", 0.3333, 0.5, 0.4397], ["Si", 0.5, 0.8333, 0.4397], ["Si", 0.5, 0.3333, 0.4397], ["Si", 0.6667, 0.6667, 0.4397], ["Si", 0.8333, 0.0, 0.4397], ["Si", 0.6667, 0.1667, 0.4397], ["Si", 0.8333, 0.5, 0.4397], ["Si", 0.0, 0.8333, 0.4397], ["Si", 0.0, 0.3333, 0.4397], ["C", 1.0, 0.5, 0.4259], ["C", 0.1667, 0.8333, 0.4259], ["C", 0.0, 0.0, 0.4259], ["C", 0.1667, 0.3333, 0.4259], ["C", 0.3333, 0.6667, 0.4259], ["C", 0.3333, 0.1667, 0.4259], ["C", 0.5, 0.5, 0.4259], ["C", 0.6667, 0.8333, 0.4259], ["C", 0.5, 1.0, 0.4259], ["C", 0.6667, 0.3333, 0.4259], ["C", 0.8333, 0.6667, 0.4259], ["C", 0.8333, 0.1667, 0.4259], ["Si", 1.0, 0.5, 0.3839], ["Si", 0.1667, 0.8333, 0.3839], ["Si", 0.0, 0.0, 0.3839], ["Si", 0.1667, 0.3333, 0.3839], ["Si", 0.3333, 0.6667, 0.3839], ["Si", 0.3333, 0.1667, 0.3839], ["Si", 0.5, 0.5, 0.3839], ["Si", 0.6667, 0.8333, 0.3839], ["Si", 0.5, 1.0, 0.3839], ["Si", 0.6667, 0.3333, 0.3839], ["Si", 0.8333, 0.6667, 0.3839], ["Si", 0.8333, 0.1667, 0.3839], ["C", 0.1667, 0.6667, 0.37], ["C", 0.3333, 0.0, 0.37], ["C", 0.1667, 0.1667, 0.37], ["C", 0.3333, 0.5, 0.37], ["C", 0.5, 0.8333, 0.37], ["C", 0.5, 0.3333, 0.37], ["C", 0.6667, 0.6667, 0.37], ["C", 0.8333, 0.0, 0.37], ["C", 0.6667, 0.1667, 0.37], ["C", 0.8333, 0.5, 0.37], ["C", 0.0, 0.8333, 0.37], ["C", 0.0, 0.3333, 0.37], ["H", 0.1667, 0.6667, 0.3463], ["H", 0.3333, 0.0, 0.3463], ["H", 0.1667, 0.1667, 0.3463], ["H", 0.3333, 0.5, 0.3463], ["H", 0.5, 0.8333, 0.3463], ["H", 0.5, 0.3333, 0.3463], ["H", 0.6667, 0.6667, 0.3463], ["H", 0.8333, 0.0, 0.3463], ["H", 0.6667, 0.1667, 0.3463], ["H", 0.8333, 0.5, 0.3463], ["H", 0.0, 0.8333, 0.3463], ["H", 0.0, 0.3333, 0.3463], ["Si", 0.0014, 0.5012, 0.9996], ["Si", 0.1666, 0.831, 0.0003], ["Si", 0.0073, 0.9976, 0.9988], ["Si", 0.1679, 0.333, 0.0004], ["Si", 0.3329, 0.6628, 0.0017], ["Si", 0.3372, 0.1704, 0.9998], ["Si", 0.4992, 0.4985, 0.0008], ["Si", 0.6713, 0.8334, 0.0003], ["Si", 0.5023, 0.9994, 0.9997], ["Si", 0.6764, 0.3334, 0.9968], ["Si", 0.8325, 0.6623, 0.0009], ["Si", 0.8375, 0.1651, 0.9992], ["C", 0.168, 0.6662, 0.014], ["C", 0.3346, 0.0006, 0.0128], ["C", 0.169, 0.1663, 0.0138], ["C", 0.3339, 0.4979, 0.0149], ["C", 0.5025, 0.8323, 0.014], ["C", 0.5063, 0.3339, 0.0125], ["C", 0.6671, 0.6653, 0.0138], ["C", 0.8392, 0.9993, 0.0129], ["C", 0.6696, 0.1652, 0.0128], ["C", 0.8353, 0.4988, 0.0141], ["C", 0.0002, 0.8301, 0.014], ["C", 0.0014, 0.3339, 0.0134], ["Si", 0.1663, 0.6664, 0.0558], ["Si", 0.3335, 0.0003, 0.0553], ["Si", 0.1667, 0.1664, 0.0555], ["Si", 0.3333, 0.4994, 0.0562], ["Si", 0.5007, 0.8333, 0.0558], ["Si", 0.5017, 0.3333, 0.0551], ["Si", 0.6665, 0.6663, 0.0558], ["Si", 0.8346, 1.0, 0.0553], ["Si", 0.6673, 0.1668, 0.055], ["Si", 0.8333, 0.4993, 0.0556], ["Si", 0.9998, 0.8327, 0.0557], ["Si", 0.9999, 0.3335, 0.0554], ["C", 0.1667, 0.5, 0.0696], ["C", 0.3333, 0.8333, 0.0696], ["C", 0.1667, 1.0, 0.0696], ["C", 0.3333, 0.3333, 0.0696], ["C", 0.5, 0.6667, 0.0696], ["C", 0.5, 0.1667, 0.0696], ["C", 0.6667, 0.5, 0.0696], ["C", 0.8333, 0.8333, 0.0696], ["C", 0.6667, 1.0, 0.0696], ["C", 0.8333, 0.3333, 0.0696], ["C", 0.0, 0.6667, 0.0696], ["C", 0.0, 0.1667, 0.0696], ["Si", 0.1667, 0.5, 0.1115], ["Si", 0.3333, 0.8333, 0.1115], ["Si", 0.1667, 1.0, 0.1115], ["Si", 0.3333, 0.3333, 0.1115], ["Si", 0.5, 0.6667, 0.1115], ["Si", 0.5, 0.1667, 0.1115], ["Si", 0.6667, 0.5, 0.1115], ["Si", 0.8333, 0.8333, 0.1115], ["Si", 0.6667, 1.0, 0.1115], ["Si", 0.8333, 0.3333, 0.1115], ["Si", 0.0, 0.6667, 0.1115], ["Si", 0.0, 0.1667, 0.1115], ["C", 0.1667, 0.6667, 0.1255], ["C", 0.3333, 0.0, 0.1255], ["C", 0.1667, 0.1667, 0.1255], ["C", 0.3333, 0.5, 0.1255], ["C", 0.5, 0.8333, 0.1255], ["C", 0.5, 0.3333, 0.1255], ["C", 0.6667, 0.6667, 0.1255], ["C", 0.8333, 0.0, 0.1255], ["C", 0.6667, 0.1667, 0.1255], ["C", 0.8333, 0.5, 0.1255], ["C", 0.0, 0.8333, 0.1255], ["C", 0.0, 0.3333, 0.1255], ["Si", 0.1667, 0.6667, 0.1673], ["Si", 0.3333, 0.0, 0.1673], ["Si", 0.1667, 0.1667, 0.1673], ["Si", 0.3333, 0.5, 0.1673], ["Si", 0.5, 0.8333, 0.1673], ["Si", 0.5, 0.3333, 0.1673], ["Si", 0.6667, 0.6667, 0.1673], ["Si", 0.8333, 0.0, 0.1673], ["Si", 0.6667, 0.1667, 0.1673], ["Si", 0.8333, 0.5, 0.1673], ["Si", 0.0, 0.8333, 0.1673], ["Si", 0.0, 0.3333, 0.1673], ["C", 1.0, 0.5, 0.1811], ["C", 0.1667, 0.8333, 0.1811], ["C", 0.0, 0.0, 0.1811], ["C", 0.1667, 0.3333, 0.1811], ["C", 0.3333, 0.6667, 0.1811], ["C", 0.3333, 0.1667, 0.1811], ["C", 0.5, 0.5, 0.1811], ["C", 0.6667, 0.8333, 0.1811], ["C", 0.5, 1.0, 0.1811], ["C", 0.6667, 0.3333, 0.1811], ["C", 0.8333, 0.6667, 0.1811], ["C", 0.8333, 0.1667, 0.1811], ["Si", 1.0, 0.5, 0.2231], ["Si", 0.1667, 0.8333, 0.2231], ["Si", 0.0, 0.0, 0.2231], ["Si", 0.1667, 0.3333, 0.2231], ["Si", 0.3333, 0.6667, 0.2231], ["Si", 0.3333, 0.1667, 0.2231], ["Si", 0.5, 0.5, 0.2231], ["Si", 0.6667, 0.8333, 0.2231], ["Si", 0.5, 1.0, 0.2231], ["Si", 0.6667, 0.3333, 0.2231], ["Si", 0.8333, 0.6667, 0.2231], ["Si", 0.8333, 0.1667, 0.2231], ["C", 0.1667, 0.6667, 0.2371], ["C", 0.3333, 0.0, 0.2371], ["C", 0.1667, 0.1667, 0.2371], ["C", 0.3333, 0.5, 0.2371], ["C", 0.5, 0.8333, 0.2371], ["C", 0.5, 0.3333, 0.2371], ["C", 0.6667, 0.6667, 0.2371], ["C", 0.8333, 0.0, 0.2371], ["C", 0.6667, 0.1667, 0.2371], ["C", 0.8333, 0.5, 0.2371], ["C", 0.0, 0.8333, 0.2371], ["C", 0.0, 0.3333, 0.2371], ["H", 0.1667, 0.6667, 0.2608], ["H", 0.3333, 0.0, 0.2608], ["H", 0.1667, 0.1667, 0.2608], ["H", 0.3333, 0.5, 0.2608], ["H", 0.5, 0.8333, 0.2608], ["H", 0.5, 0.3333, 0.2608], ["H", 0.6667, 0.6667, 0.2608], ["H", 0.8333, 0.0, 0.2608], ["H", 0.6667, 0.1667, 0.2608], ["H", 0.8333, 0.5, 0.2608], ["H", 0.0, 0.8333, 0.2608], ["H", 0.0, 0.3333, 0.2608], ["O", 0.2125, 0.0518, 0.7917], ["Hf", 0.7955, 0.5155, 0.7819], ["O", 0.3785, 0.0673, 0.9083], ["O", 0.7049, 0.3391, 0.9612], ["O", 0.2223, 0.3762, 0.7846], ["O", 0.6502, 0.8427, 0.6452], ["Hf", 0.5623, 0.4735, 0.8409], ["O", 0.3585, 0.7529, 0.8513], ["O", 0.3334, 0.4015, 0.848], ["O", 0.9727, 0.2448, 0.9042], ["Hf", 0.2097, 0.0089, 0.9345], ["O", 0.9862, 0.492, 0.6425], ["O", 0.8293, 0.6533, 0.6431], ["Hf", 0.1944, 0.8107, 0.8015], ["O", 0.1668, 0.8543, 0.844], ["O", 0.467, 0.3011, 0.8138], ["O", 0.9729, 0.4563, 0.7007], ["O", 0.7032, 0.2301, 0.695], ["O", 0.5707, 0.6635, 0.8532], ["Hf", 0.1749, 0.0362, 0.7457], ["Sr", 0.3314, 0.0113, 0.6755], ["O", 0.0932, 0.9746, 0.7018], ["Sr", 0.9456, 0.5543, 0.854], ["Hf", 0.5399, 0.2939, 0.7321], ["Hf", 0.2854, 0.4527, 0.7372], ["O", 0.5641, 0.7042, 0.9143], ["O", 0.7339, 0.9532, 0.8043], ["Hf", 0.5608, 0.2315, 0.8904], ["O", 0.2753, 0.4563, 0.9016], ["O", 0.1573, 0.8279, 0.9635], ["O", 0.3995, 0.0668, 0.7288], ["O", 0.6738, 0.4093, 0.8647], ["O", 0.1541, 0.8097, 0.6448], ["Sr", 0.9259, 0.8896, 0.8176], ["O", 0.6546, 0.4494, 0.7021], ["O", 0.6995, 0.1959, 0.9087], ["O", 0.5181, 0.8585, 0.6958], ["O", 0.6706, 0.8315, 0.9634], ["Hf", 0.4156, 0.6448, 0.8788], ["O", 0.0974, 0.1385, 0.8421], ["O", 0.1333, 0.8307, 0.9067], ["O", 0.4925, 0.5289, 0.6441], ["O", 0.3342, 0.1789, 0.9629], ["O", 0.0874, 0.3206, 0.7266], ["Hf", 0.1535, 0.6225, 0.6716], ["Hf", 0.0372, 0.4055, 0.7976], ["O", 0.2597, 0.5232, 0.687], ["Hf", 0.3128, 0.345, 0.9341], ["O", 0.4756, 0.5519, 0.7117], ["Hf", 0.6746, 0.6397, 0.7302], ["Hf", 0.933, 0.8233, 0.674], ["O", 0.3165, 0.258, 0.7362], ["O", 0.176, 0.8393, 0.7542], ["O", 0.0273, 0.9917, 0.9626], ["O", 0.6698, 0.3381, 0.6418], ["Hf", 0.3212, 0.9004, 0.8741], ["O", 0.4905, 0.4973, 0.9641], ["Hf", 0.8714, 0.322, 0.9327], ["Hf", 0.122, 0.2937, 0.8714], ["O", 0.9994, 0.5093, 0.9631], ["Hf", 0.798, 0.4444, 0.6747], ["O", 0.0501, 0.3818, 0.8433], ["Hf", 0.7866, 0.9845, 0.7626], ["Hf", 0.9881, 0.669, 0.9331], ["O", 0.5877, 0.4648, 0.7591], ["Hf", 0.2602, 0.2428, 0.8114], ["Sr", 0.8781, 0.0076, 0.9265], ["O", 0.8413, 0.1608, 0.6442], ["O", 0.705, 0.3083, 0.7552], ["O", 0.8367, 0.6927, 0.9097], ["O", 0.9474, 0.5051, 0.9075], ["O", 0.33, 0.6787, 0.6427], ["O", 0.3334, 0.6546, 0.7491], ["O", 0.7104, 0.5923, 0.8123], ["O", 0.8956, 0.2125, 0.7722], ["O", 0.9653, 0.6637, 0.6891], ["Hf", 0.8731, 0.2794, 0.7305], ["O", 0.5227, 0.019, 0.6445], ["O", 0.6237, 0.0153, 0.7478], ["Sr", 0.4756, 0.7184, 0.8021], ["O", 0.747, 0.765, 0.693], ["O", 0.8455, 0.0945, 0.707], ["O", 0.3062, 0.1781, 0.6448], ["O", 0.405, 0.8969, 0.7861], ["Sr", 0.0937, 0.2043, 0.6798], ["Hf", 0.653, 0.5928, 0.9313], ["O", 0.177, 0.1584, 0.9124], ["O", 0.9867, 0.4865, 0.7584], ["O", 0.2336, 0.7654, 0.7046], ["O", 0.8637, 0.6502, 0.744], ["O", 0.8443, 0.3971, 0.8102], ["O", 0.9758, 0.7002, 0.7987], ["O", 0.5162, 0.3967, 0.9128], ["O", 0.1734, 0.6158, 0.8047], ["O", 0.4972, 0.9839, 0.9635], ["O", 0.4914, 0.0817, 0.8576], ["Hf", 0.4134, 0.8758, 0.7399], ["O", 0.1777, 0.3379, 0.9644], ["Sr", 0.6275, 0.1318, 0.8033], ["Hf", 0.0445, 0.6552, 0.7314], ["Hf", 0.4832, 0.6646, 0.6744], ["O", 0.3908, 0.8002, 0.9052], ["O", 0.3326, 0.6591, 0.9653], ["O", 0.8503, 0.1668, 0.963], ["O", 0.9776, 0.9853, 0.7597], ["Hf", 0.6864, 0.0405, 0.6763], ["Hf", 0.4842, 0.8134, 0.9433], ["O", 0.6555, 0.7676, 0.7577], ["O", 0.8229, 0.6526, 0.9642], ["O", 0.9869, 0.9849, 0.6436]]}, "definitions": "The barrier for holes is the channel's valence edge less the insulator's, and that for electrons is the insulator's conduction edge less the channel's. By our own rule, the glass's valence edge passes over one filled level for every 20 anions, which in oxides usually puts it 0.2 to 0.7 eV under the highest, and with nitrogen can put it further. Its conduction edge passes over up to as many empty levels that are spread over fewer than ten atoms.", "run_times": ["r²SCAN and HSE06 on the channel's crystal (8 atoms): 8 s on 16 vCPUs (Intel Xeon).", "melt, quench and vibrations of the glass with PET-MAD, 6 runs (98 atoms): 1,876 to 2,606 s each on 4 vCPUs (AMD EPYC).", "r²SCAN relaxation of the glass in the DFT code, 6 runs (98 atoms): 123 to 429 s each on 16 vCPUs (AMD EPYC, Intel Xeon).", "levels of the glass in the DFT code, once with HSE06 and twice with dielectric-dependent PBE0, 6 runs (98 atoms): 647 to 1,351 s each on 16 vCPUs (AMD EPYC, Intel Xeon).", "melt and quench of the insulator on the channel with PET-MAD, 10 runs (278 atoms): 771 to 1,670 s each on 16 vCPUs (AMD EPYC, Intel Xeon).", "r²SCAN relaxation of the stack in the DFT code, 10 runs (374 atoms): 268 to 513 s each on 16 vCPUs (AMD EPYC, Intel Xeon)."]}